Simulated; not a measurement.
{"film": "amorphous In–Ga–Zn oxide (In:Ga:Zn = 4:1:1)", "defect": "one added H", "method": "Plane-wave PAW DFT in VASP 6.6.1, with the potentials In_d, Ga_d_GW, Zn, O and H, at 450 eV, in a periodic amorphous cell of about 72 metal atoms, made self-consistent at the one k-point (¼, ¼, ¼). Each run begins with a rough one in PBEsol, which in a charged cell gives a BRMIX warning, as it starts from neutral atoms. Every run is a single point at a structure that r²SCAN relaxed in our DFT code, in a cell that a learned potential had quenched. A defect's structure is a minimum from a search about one site. It needn't be the lowest there, nor its charge the stable one. The cell has one defect for about 100 O, and a uniform background cancels any charge. Its O are matched to the perfect film's by the least movement, which also names any vacant site, and a distance from the defect is from the nearest of that site and its H. r²SCAN and LAK are meta-GGAs, and HSE06 is a screened hybrid. A shift is a core electron's binding energy, as XPS sees it, less its element's mean in the perfect cell. An initial-state shift has no hole, and is that of the depth of r²SCAN's 1s level, for the metals too. A shift with the hole comes from the cost in total energy of taking an electron from one atom's O 1s, In 3d, Ga 2p or Zn 2p shell and out of the cell, while the valence electrons relax, without spin, and the atoms and the other core electrons are held. That cost less the 1s level's depth is set against its mean over eight O, or two atoms of that metal, drawn at random from the perfect cell, and the difference is added to the initial-state shift. A defect's cell is aligned with the perfect one on the levels of the half of the atoms that lie furthest from the defect. The atoms described are any hydroxyl's O, the nearest metal to any H on metal and, where electrons are trapped, the nearby metal or pair of metals whose spheres gain most s electrons in r²SCAN. Beside an H, those must also match the metals that hold the electrons in our DFT code. If that leaves no O or no metal, the most changed one is added, which is that within 4 Å whose 1s level the defect moves most, up or down. In, Ga and Zn count as bonded to O within 2.65, 2.35 and 2.5 Å, and to H within 2.45, 2.2 and 2.25, and H to O within 1.3.", "film's_making": "The film is modelled by 7 cubic, periodic and stoichiometric cells of 174 atoms, with no surface and no hydrogen of their own. A learned potential cooled each from a melt, at 10 K/ps from 1,900 to 700 K, at no pressure. 1 more of this film's cells was dropped for beginning to crystallise. r²SCAN relaxed the cells to zero pressure, though a cube keeps a shear stress of about 1 GPa, and aged them: it put a vacancy (neutral, and +2) or a proton at each O, or a hydride beside each metal atom, relaxed, undid that and relaxed again, and kept any form that was over 0.04 eV lower with no O–O or metal–metal bond. A wider search can still find lower ones. A sputtered or ALD film isn't made so, and its structure may differ.", "known_errors": "An initial-state shift can have the wrong sign beside a defect: in our first 450 or so defects, r²SCAN's hole added 0.4 to 1.0 eV at a hydroxyl, and took 0.3 to 1.0 eV from a metal with trapped electrons, 0.2 ± 0.1 from a hydride's metal and 0.1 ± 0.2 from an O beside a vacancy. Beside a charged defect that was alone, with no free carriers, the shifts would be roughly 0.2 eV higher for each positive charge and lower for each negative one, which can be 100% of them, and that isn't added. The few drawn atoms leave the zero of the shifts with a hole unsure by about 0.04 eV, or 8% of a shift of 0.5 eV. In five defects' cells, a cutoff of 600 eV or four k-points moved r²SCAN's shifts by at most 0.01 eV, or 2% of their mean size. Between gases, such shifts were within about 5% of those of PySCF with all electrons, though each metal had only two or three gases. No larger cell was tried, and no second code has repeated a film.", "lab_check": "Against hydroxyls' measured O 1s shifts in eight crystalline hydroxides and oxyhydroxides, r²SCAN's were 14% (0.16 eV) off on average, mostly too small, which passes our bar of 25%. LAK's and HSE06's were 12% off. In amorphous InGaZnO₄, ZnGa₂O₄ and ZnAl₂O₄, seven separations of O 1s from a metal's line, less the same in that metal's own oxide, were 92% (0.23 eV) off in r²SCAN, which misses that bar, though the sources themselves scatter by 0.1 to 0.3 eV. The shifts of metal–metal bonds in GaSe and InSe had the right sign and were 33% too small, but are too few for a test. No shift at a vacancy or a hydride was checked.", "series": "XPS shifts: added H atoms in amorphous In–Ga–Zn oxide (In:Ga:Zn = 4:1:1)", "cell": {"name": "cell 2, site 167", "atoms_with_no_defect": "In48 Ga12 Zn12 O102", "side_Å": 13.23, "film's_density_g/cm³": 6.37}, "charge": "−1", "hydrogen_is": "H on metal", "atoms_within_4_Å_of_the_defect_or_described_below,_by_their_numbers_in_this_cell,_xyz_in_Å": "H 174: 0.00 0.00 0.00; In 7: -0.45 -1.57 -1.00; In 43: -1.25 1.59 -0.31; O 116: -0.20 -2.29 1.18; O 84: -1.48 0.00 -2.12; O 152: -2.46 0.17 0.79; O 160: 1.41 0.04 -2.23; O 94: 2.54 0.42 0.78; O 155: 0.20 2.68 0.80; Ga 58: 2.46 0.90 -1.02; In 5: -1.43 -0.89 2.44; In 29: 1.51 1.57 2.19; O 167: 0.05 0.46 3.17; O 104: -0.29 2.69 -2.04; O 115: 0.87 -2.73 -2.10; In 10: -0.06 0.96 -3.45; O 149: -2.13 -2.80 -1.05; O 95: 2.85 -2.42 -0.03; In 33: 1.83 -2.77 1.75; O 93: 2.52 2.69 -1.06; O 114: -2.95 2.23 -1.47", "about_this_form": ["This form came from a search for H on metal, which usually isn't the lowest at this charge: in r²SCAN a hydroxyl beside a metal–metal bond is often lower."], "atoms": [{"line": "O 1s of atom 84", "is": "the most changed O within 4 Å", "neighbours_(and_how_many_O_each_metal_has)": "In at 2.10 Å (5 O), In at 2.17 Å (6 O), In at 2.18 Å (4 O), In at 2.42 Å (6 O)", "from_the_defect_Å": 2.59, "in_the_perfect_film": "In at 2.13 Å (5 O), In at 2.14 Å (5 O), In at 2.20 Å (6 O), In at 2.37 Å (6 O)", "moved_from_there_Å": 0.19, "initial-state_shift_in_r²SCAN_eV": -0.33, "of_which_the_change_from_the_perfect_film_eV": -0.46, "shift_with_the_hole_eV": {"r²SCAN": -0.57, "LAK": -0.6, "HSE06": -0.59}}, {"line": "In 3d of atom 7", "is": "the nearest metal to an H on metal", "neighbours": "O at 2.07, 2.09, 2.18 and 2.31 Å; H at 1.91 Å; nearest metal In at 3.33 Å", "from_the_defect_Å": 1.91, "in_the_perfect_film": "O at 2.05, 2.06, 2.14, 2.23 and 2.46 Å; nearest metal In at 3.37 Å", "moved_from_there_Å": 0.21, "initial-state_shift_in_r²SCAN_eV": -0.06, "of_which_the_change_from_the_perfect_film_eV": -0.28, "shift_with_the_hole_eV": {"r²SCAN": -0.23, "LAK": -0.25, "HSE06": -0.24}}], "other_atoms_within_4_Å": {"columns": "the atom (and its neighbours), its distance from the defect in Å, its initial-state shift in r²SCAN, and the change in that from the perfect film, in eV", "rows": ["In 43 (6 O and 1 H, was 6 O) 2.04 0.00 -0.05", "O 116 (In4) 2.58 0.44 -0.24", "O 152 (In3Ga, was In2Ga) 2.59 -0.04 -0.18", "O 160 (In2Ga, was In3Ga) 2.64 -0.09 -0.40", "O 94 (In2Ga) 2.68 -0.07 -0.12", "O 155 (In4) 2.81 -0.40 -0.13", "Ga 58 (4 O) 2.81 -0.19 -0.08", "In 5 (6 O) 2.97 0.30 -0.06", "In 29 (5 O) 3.09 -0.12 0.04", "O 167 (In2Ga) 3.20 0.01 -0.01", "O 104 (In4) 3.39 -0.20 -0.10", "O 115 (In2Zn) 3.55 -0.70 -0.11", "In 10 (6 O) 3.58 -0.29 -0.30", "O 149 (In2Zn) 3.67 -0.65 -0.09", "O 95 (In4) 3.74 -0.17 -0.08", "In 33 (5 O) 3.75 0.25 -0.04", "O 93 (In2Ga) 3.83 -0.35 -0.10", "O 114 (In4) 3.97 -0.27 -0.11"]}, "initial-state_shifts_in_r²SCAN_of_the_cell's_102_O": {"mean_change_from_the_perfect_film_of_the_13_within_4_Å_eV": -0.17, "greatest_eV": {"here": 0.84, "at_the_same_sites_in_the_perfect_film": 0.87}, "number_over_+0.8_eV": {"here": 1, "at_the_same_sites_in_the_perfect_film": 1}}, "rough_addition_to_the_shifts_beside_the_defect_if_it_were_alone,_with_no_background_or_free_carriers,_as_a_point_charge_in_the_film's_calculated_static_permittivity_eV": -0.18, "mean_seconds_for_one_hole_on_16_vCPUs,_with_the_last_two_starting_from_r²SCAN's_orbitals": {"the start in PBEsol": 270, "r²SCAN": 395, "LAK": 474, "HSE06": 6020}, "run_times": ["r²SCAN ground state, with core levels and field gradients, in VASP, 2 runs (174 to 175 atoms): 753 to 924 s each on 16 vCPUs (AMD EPYC).", "single points with a core hole in r²SCAN, then LAK, then HSE06, in VASP, 2 runs (175 atoms): 7,106 to 7,214 s each on 16 vCPUs (AMD EPYC).", "LAK ground state, with core levels and field gradients, in VASP (175 atoms): 950 s on 16 vCPUs (AMD EPYC).", "HSE06 ground state, with core levels and field gradients, in VASP (175 atoms): 3,850 s on 16 vCPUs (AMD EPYC)."]}